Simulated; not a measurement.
{"formula": "Cs2LiScBr6", "space_group": "R-3m", "property": "spin–orbit splittings at the band edges", "method": {"name": "r²SCAN with spin–orbit coupling", "program": "dft", "known_error": "In our tests on 11 semiconductors with no atom heavier than tellurium, r²SCAN's split-off energies were typically 5% under the measured ones (in Carrier and Wei, arXiv:cond-mat/0403409), while its gaps are usually too narrow, and its spin splittings have had only one test against measurement (Sakano et al., arXiv:1205.3005)."}, "notes": ["The bands, and so the gap, were made self-consistent with spin–orbit coupling, with no atom moved.", "The crystal has an inversion, which with time reversal keeps every level twofold, so no band's spins are split.", "The remaining notes are on the crystal's structure and ground state.", "The gap of a halide in r²SCAN+rVV10 is typically 25 to 35% too narrow, by our tests."], "values": {"r²SCAN_gap_without_the_coupling_eV": 3.46, "r²SCAN_gap_with_the_coupling_eV": 3.4, "valence_top_at": "Γ", "conduction_bottom_at": "Γ", "valence_spin_splitting_meV": 0, "valence_spin_splitting_coefficient_α_eV_Å": 0, "conduction_spin_splitting_meV": 0, "conduction_spin_splitting_coefficient_α_eV_Å": 0}, "structure": {"cell": {"a": 7.585, "c": 37.823}, "sites": [["Cs", "6c", 0, 0, 0.1256], ["Cs", "6c", 0, 0, 0.2915], ["Li", "3a", 0, 0, 0], ["Li", "3b", 0, 0, 0.5], ["Sc", "6c", 0, 0, 0.4145], ["Br", "18h", 0.162, 0.838, 0.4564], ["Br", "18h", 0.1652, 0.8348, 0.625]], "relaxed_in": "r²SCAN+rVV10", "starting_structure": "a calculated one from the Alexandria database"}, "ground_state": {"method": "r²SCAN+rVV10", "program": "dft", "energy_above_hull_meV_per_atom": 0, "magnetic_order": "none"}, "notes_on_the_results": {"notes": ["Without the coupling, neither edge is a threefold level that lies clear of the other bands, so no split-off energy is given."]}, "run_times": {"this_property": ["r²SCAN single point, 2 runs (20 atoms): 14 s (25 k-points) and 16 s (64 k-points) on 4 vCPUs (Intel Xeon).", "r²SCAN single point with band energies (20 atoms, 25 k-points, bands at 26 k-points): 9 s on 16 vCPUs (Intel Xeon).", "r²SCAN single point with band energies (20 atoms, 25 k-points, bands at 3 k-points): 9 s on 4 vCPUs (Intel Xeon).", "r²SCAN+SOC single point with band energies (20 atoms, 25 k-points, with a search for the band edges over many further k-points): 24 s on 16 vCPUs (Intel Xeon).", "Together these used 11 vCPU-minutes."]}}